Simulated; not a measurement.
{"formula": "Ni6CuZn2", "space_group": "C2/m", "property": "relaxed structure and formation energy", "method": {"name": "r²SCAN", "program": "dft", "known_error": "On magnetic metals in our tests, it missed measured formation enthalpies by 0.08 eV per atom and volumes by 2% on average. Its competing phases and elements may have used any of our builds. Put on one zero, their energies agreed within 0.13 meV per atom in nine of ten, but about one magnetic run in fifty ended in another state."}, "notes": ["A learned potential took the relaxation's first steps, and DFT finished it. No distortion of lower symmetry was looked for, except any that an order of spins or orbitals brings, so the crystal may be unstable against one.", "The hull is built from a list of measured and predicted phases of these elements, in the same method. Most of those were relaxed by a learned potential and then loosely by DFT, which in a few left the potential's cell as it was.", "In our tests the cohesive energies of 22 transition metals missed by 0.4 eV per atom on average, and a compound carries its elements' errors in proportion.", "The states at the Fermi level are averaged over about 0.1 eV.", "A label such as Ni1 counts that element's sites, in the structure's order.", "The formation energy is relative to ferromagnetic fcc Ni, fcc Cu and hcp Zn.", "Our list of phases has no other structure of this formula, so none was compared.", "r²SCAN can give a metal moments that are too large, or that the real one lacks, and can choose the wrong order."], "caution": "Some of these results are doubtful; see the notes after them.", "structure": {"cell": {"a": 7.813, "b": 3.564, "c": 7.468, "beta": 107.31}, "sites": [["Ni", "4i", 0.0029, 0, 0.3389], ["Ni", "4i", 0.3352, 0, 0.1141], ["Ni", "4i", 0.3378, 0, 0.4466], ["Cu", "2a", 0, 0, 0], ["Zn", "4i", 0.3301, 0, 0.777]], "relaxed_in": "r²SCAN", "before_relaxation": {"source": "a calculated one from the Alexandria database", "space_group": "C2/m", "cell": {"a": 7.903, "b": 3.625, "c": 7.548, "beta": 107.3}, "sites": [["Ni", "4i", 0.0025, 0, 0.3387], ["Ni", "4i", 0.3355, 0, 0.1142], ["Ni", "4i", 0.3369, 0, 0.4462], ["Cu", "2a", 0, 0, 0], ["Zn", "4i", 0.3298, 0, 0.7761]]}}, "values": {"formation_energy_eV_per_atom": -0.085, "energy_above_hull_meV_per_atom": 28, "cohesive_energy_eV_per_atom": 3.95, "band_gap_eV": 0.0, "states_at_fermi_level_per_eV_per_atom": 0.71, "unenhanced_sommerfeld_coefficient_mJ_per_K2_per_mol_of_atoms": 1.68, "density_g_per_cm3": 9.14, "volume_Å3_per_atom": 11.03, "magnetic_order": "ferromagnetic", "kind_of_order_is_decided_in_this_method": false, "net_moment_μB_per_formula_unit": 1.9, "dimensions_of_bonding": 3, "is_polar": false, "nearest_neighbours_Å": {"Ni–Ni": 2.42, "Ni–Zn": 2.48, "Ni–Cu": 2.49}, "neighbours": {"Ni1": "8 Ni at 2.42 to 2.53 Å, 3 Zn (1 at 2.49 and 2 at 2.51 Å) and 1 Cu at 2.52 Å [cuboctahedron]", "Ni2": "4 Zn (2 at 2.48, 1 at 2.50 and 1 at 2.51 Å), 5 Ni (1 at 2.48, 2 at 2.53 and 2 at 2.55 Å) and 3 Cu (2 at 2.49 and 1 at 2.50 Å) [cuboctahedron]", "Ni3": "9 Ni at 2.42 to 2.52 Å and 3 Zn (1 at 2.49 and 2 at 2.53 Å) [cuboctahedron]", "Cu": "8 Ni (4 at 2.49, 2 at 2.50 and 2 at 2.52 Å) and 4 Zn at 2.53 Å [cuboctahedron]", "Zn": "10 Ni at 2.48 to 2.53 Å and 2 Cu at 2.53 Å [cuboctahedron]"}, "shortest_distances_of_other_pairs_Å": {"Cu–Cu": 3.56, "Zn–Zn": 3.56}, "lowest_mixture_of_other_formulas": [{"formula": "NiZn", "space_group": "P4/mmm", "share_of_atoms": 0.444, "formation_energy_eV_per_atom": -0.254, "structure_is_from": "the Materials Project"}, {"formula": "Ni", "share_of_atoms": 0.444}, {"formula": "Cu", "share_of_atoms": 0.111}], "energy_above_that_mixture_meV_per_atom": 28}, "notes_on_the_results": {"notes": ["The relaxed crystal is itself among the listed phases, one from Alexandria.", "The magnetic order is undecided, since the lowest states are too close to rank with confidence."]}, "run_times": {"relaxation_and_ground_state": ["The learned potential PET-OMat, first guess at the structure, which DFT may not use (9 atoms): 12 s on 4 vCPUs (AMD EPYC).", "r²SCAN single point, 2 runs (9 atoms): 16 s (98 k-points, spin-polarised) and 21 s (576 k-points, light settings) on 4 vCPUs (AMD EPYC).", "r²SCAN single point, 20 runs (spin-polarised): from 14 s (9 atoms, 576 k-points, light settings) to 70 s (18 atoms, 288 k-points, light settings) on 16 vCPUs, summing to 13 min.", "r²SCAN relaxation, 2 runs (spin-polarised): 22 s (9 atoms, 384 k-points, 5 steps) and 1.9 min (18 atoms, 576 k-points, 6 steps) on 16 vCPUs (AMD EPYC).", "r²SCAN single point, 11 runs (spin-polarised, light settings): from 56 s to 11 min (both of those: 18 atoms, 288 k-points) on 16 vCPUs, summing to 47 min.", "r²SCAN single point with band energies, 2 runs (9 atoms, 1,152 k-points, spin-polarised): 34 s (bands at 296 k-points) and 39 s (bands at 297 k-points) on 16 vCPUs (AMD EPYC).", "Together these used 17 vCPU-hours."]}}